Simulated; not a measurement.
{"formula": "Ag2CdSiTe2Se2", "space_group": "Fmm2", "property": "piezoelectric response", "method": {"name": "r²SCAN+rVV10, from the Berry phases and stresses of strained cells, the Born charges and the vibrations at Γ, at 0 K, with the response to a field in r²SCAN", "program": "dft", "known_error": "In our tests of r²SCAN on three crystals like wurtzite, d₃₃ was 2 to 20% from the measured one, and a soft crystal's coefficients, or those whose electrons' and atoms' parts largely cancel, can be much further off."}, "notes": ["The coefficients are the independent ones of one domain, in Voigt's notation, with x along a and y in the plane of a and b. e is for a held strain, and d for a free crystal. Both change sign in the inverted crystal.", "The values leave out spin–orbit coupling.", "The remaining notes are on the crystal's structure and ground state.", "r²SCAN+rVV10 puts Cu's and Ag's filled d levels too high, so such a compound's gap is typically 0.6 to 1.1 eV too narrow, and can close."], "caution": "Some of these results are doubtful; see the notes after them.", "values": {"largest_longitudinal_e_C_per_m2": 0.2, "largest_longitudinal_d_pC_per_N": 5.0, "largest_shear_d_pC_per_N": 9.3, "size_of_hydrostatic_d_pC_per_N": 0.6, "largest_longitudinal_g_mV_m_per_N": 49.2, "largest_thickness_coupling_k2_percent": 0.5, "largest_shear_thickness_coupling_k2_percent": 1.5, "largest_clamped_film_e31f_C_per_m2": 0.2, "largest_harvesting_figure_GPa": 0.38, "e_C_per_m2": {"e15": -0.17, "e24": 0.12, "e31": -0.16, "e32": 0.12, "e33": -0.01}, "d_pC_per_N": {"d15": -9.3, "d24": 9.1, "d31": -3.9, "d32": 2.9, "d33": 0.4}, "elastic_constants_GPa": {"C11": 70.7, "C12": 35.1, "C13": 44.6, "C22": 82.0, "C23": 46.5, "C33": 62.8, "C44": 13.3, "C55": 18.8, "C66": 8.7}}, "structure": {"cell": {"a": 8.439, "b": 8.712, "c": 12.215}, "sites": [["Ag", "8b", 0.25, 0.25, 0], ["Cd", "4a", 0, 0, 0.2311], ["Si", "4a", 0, 0, 0.7289], ["Te", "8c", 0, 0.2275, 0.8553], ["Se", "8d", 0.2205, 0, 0.6175]], "relaxed_in": "r²SCAN+rVV10", "starting_structure": "a calculated one from the Open Quantum Materials Database"}, "ground_state": {"method": "r²SCAN+rVV10", "program": "dft", "energy_above_hull_meV_per_atom": 70, "magnetic_order": "none"}, "notes_on_the_results": {"notes": ["The longitudinal e is largest in size along (x, y, z) = (0.81, 0.00, 0.58), at −0.20 C/m². Of that, +0.70 comes from the electrons with the atoms held, and −0.90 from the atoms' shifts.", "A plate's most nearly longitudinal thickness vibration has a coupling k² of up to 0.5%, with the plate's normal along (x, y, z) = (0.80, 0.00, 0.59). Along it, the static permittivity with the cell held is 11.3, and the stiffness against stretching is 75 GPa. A shear thickness vibration's k² is up to 1.5%, with the normal along a. Its motion is along (x, y, z) = (0.00, 0.00, 1.00), with an e of 0.17 C/m² in size and a stiffness at zero field of 18.8 GPa. The static permittivity along that normal is 12.0.", "In a film that its substrate holds in the plane, the transverse coefficient e₃₁,f, which is the charge on its faces for a stretch in the plane, is up to 0.20 C/m² in size, with the film's normal along (x, y, z) = (0.82, 0.00, 0.57). With that normal, e₃₁,f is +0.20 C/m² for a stretch along (x, y, z) = (−0.57, 0.00, 0.82), against +0.18 for one across that. Of the +0.20, −0.71 comes from the electrons with the atoms held, and +0.91 from the atoms' shifts, to which the vibration at 116 cm⁻¹ (36% Ag, 27% Cd, 18% Te and 17% Se, by kinetic energy) gives +0.50. The harvesting figure e₃₁,f²/ε is up to 0.38 GPa, with the normal along (x, y, z) = (0.81, 0.00, 0.58), where the film's relative permittivity is 11.4.", "In size, the largest longitudinal d is 5.0 pC/N, along (x, y, z) = (0.82, 0.00, 0.57). The largest voltage coefficient g of a plate with electrodes on its faces, which is d over the free crystal's permittivity, both along its normal, is 49.2 mV m/N, along (x, y, z) = (0.81, 0.00, 0.59). The largest shear coefficient of any cut is 9.3 pC/N in size, with the field along a, and the shear in a plane that contains the field. The hydrostatic coefficient, which is the polarisation that an equal pressure on all sides gives, is 0.6 pC/N in size. For a field along the polar axis, in whichever sense gives the larger result, the least of the three principal strain coefficients is −2.9 pC/N.", "The electrons' and the atoms' parts largely cancel, so e and the figures that follow from it are rough.", "The lowest vibration at Γ, at 18 cm⁻¹, is too near zero to tell whether the crystal would distort."]}, "run_times": {"this_property": ["r²SCAN+rVV10 finite-difference Γ-point phonons with their ground state (8 atoms, 180 k-points): 2.2 min on 16 vCPUs (AMD EPYC).", "r²SCAN DFPT permittivity and Born charges with their ground state (8 atoms, 180 k-points, further k-points of its own for the field's response): 79 s on 16 vCPUs (AMD EPYC).", "r²SCAN+rVV10 single point with Berry-phase polarisation, 7 runs (8 atoms, 8×8×8 k-mesh): 16 to 25 s each on 16 vCPUs (AMD EPYC), summing to 2.4 min.", "Together these used 95 vCPU-minutes."]}}